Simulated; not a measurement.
{"property": "capture of carriers at a defect's level", "host": "β-Si₃N₄", "formula": "Si3N4", "space_group": "P6_3/m", "defect": "Si on a site of N", "symbol": "Si_N", "level": "(+2/+1)", "lies_on": "site 1 of N's 2 kinds (3 Si at a mean 1.73 Å in the crystal)", "series": ["Capture at the levels of Si_N in β-Si₃N₄", "Capture at the (+2/+1) level of Si_N in β-Si₃N₄, alone and with a neighbouring defect", "Capture at the (+2/+1) level of defects on a site of N in β-Si₃N₄", "Capture at the (+2/+1) level of Si on an anion's site, in several hosts"], "method": "Every value is calculated by DFT, and not measured, in our plane-wave PAW DFT code. Each is under its method's name: the screened hybrid HSE06; DD-r²SCAN, which is r²SCAN with a share of 1/ε∞ = 0.248 of unscreened exact exchange; the middle-range hybrid HISS; or plain r²SCAN, whose gap is too narrow. The cell has 168 sites, on r²SCAN's lattice, with one mean-value k-point and smooth cutoffs centred on 480 eV (HSE06 and HISS) and 510 eV (DD-r²SCAN and r²SCAN). Each charge's start came from a search of many sites, shapes and spins in r²SCAN and HSE06, on an earlier build. HSE06 relaxed those starts. To find two states that a downhill path joins, one charge's structure is then given the other charge and relaxed. Each method relaxed both states at those spins, and followed each along the line through the minima, with closed shells kept unpolarised. Lower electronic states were searched for at both minima's structures, and not at the other points. The points take a looser SCF tolerance than the default, which moved a test's energy by under 0.2 meV. Where the carrier leaves its orbital on the defect, the difference of the two curves is extended as a straight line. Levels have Kumagai and Oba's correction (Phys. Rev. B 89, 195205), and count from that method's own band edges. The ions beyond the cell are added, as a second vibration that a point charge displaces, to the relaxation energies, Huang–Rhys factors, light, barriers and cross-sections. Cross-sections follow Alkauskas, Yan and Van de Walle (Phys. Rev. B 90, 075202), on each method's anharmonic curves. All take HSE06's electron–phonon coupling with the bands within 26 meV of the edge, uncorrected for the cell's charge, and a point charge's Sommerfeld factor at HSE06's harmonic mean mass. That analysis is by our own code. There is no spin–orbit coupling, dispersion term, vibrational entropy or narrowing of the gap by vibrations.", "lab_check": {"result": "This kind missed most of the marks that were set before it was compared with measurements. Only its levels passed. The figures are HSE06's, mostly for Si, Ge and GaN, and no gate oxide or silicon nitride was checked.", "levels": "Passed in HSE06 and DD-r²SCAN, and missed in the other two. 55 of 57 were found, and missed by 0.13 eV on average (10% of the gap), and by up to 0.67. DD-r²SCAN's missed by 0.13, HISS's by 0.18 and r²SCAN's by 0.28. Differences within a host missed by 0.14 eV, which is 90% of their mean size, though those over 0.2 eV had the right sign in 93% of pairs. The only three in oxides (Ga₂O₃ and ZnO) were all about 0.4 eV too shallow (34 to 71% of their depth). HSE06's gaps of GaN and AlN are 8% too narrow, and the other hybrids' 5 to 16% too wide. Oxides' gaps may be further off.", "relaxation_energies": "Missed. 20 were too large by 0.17 eV on average (53% of the measured mean), as an offset and not a factor, and the other hybrids' were larger still. In GaN about 0.07 eV of that comes from how the measured ones are defined. Changes within a host were good to 28%, and those over 0.1 eV had the right sign in 96% of pairs. Ten phonon energies were 37% too low, largely as they leave out the ions beyond the cell.", "light": "Missed. All 16 energies were too low, by 0.45 eV on average (17%; DD-r²SCAN's missed by 12% and HISS's by 11%) and by up to 1.3 in ZnO, though changes over 0.2 eV within a host all had the right sign. Ten widths in GaN were within 11% on average, but their order was unreliable.", "cross_sections": "Missed badly. 30 of 44 got a value. The 16 that release under three times their relaxation energy were off by a median factor of 10, and by up to 10⁵. The other 14 were off by a median factor of about 6,000, and by up to 10¹⁰ or more, nearly all too low, as were all 7 at attractive centres.", "barriers": "Missed. The cross-sections' own had a value for only 11, which missed by 0.02 eV on average, or as much as their size. Of the 16 classical barriers on the curves, 8 were under 0.1 eV, and the rest were 0.12 to 2.3 eV. So a high barrier or a small cross-section here doesn't show that the real capture is slow."}, "known_error": "A random sample, of 69 levels of 25 defects, was repeated in HSE06 in a cell about twice as large, at one k-point. In gaps over 2 eV the levels moved by 0.3% of the gap on average, the relaxation energies by 1.5% of their mean and the barriers by 5% of theirs. In narrower gaps those were 1.3%, 7% and 27%, the last mostly in a few cases. Cross-sections typically moved under twofold, but at worst by over 10⁵ (in Ge). By the later, fuller set of those repeats, about one in nine distances between the minima, and one in seven Huang–Rhys factors, moved by 10% or more. Searching 26 crossings in all coordinates changed their barriers by about 20% of their mean, and lowered 5 by over 0.1 eV. In a small cell, VASP's HSE06 repeated 172 sums of the two relaxation energies to 0.3% of their mean in the wider gaps, and to 0.5% in the narrower. In one more it ended in another electronic state, and was 55% higher. A barrier that rests on an extended curve is rough. Searching 61 defects again, with three times the random moves, found a lower state at 7 of their 183 stable charges (4%).", "definitions": "Q is the mass-weighted distance along the straight line from the higher charge's minimum (x = 0) to the lower's (x = 1). A charge's relaxation energy is its energy at the other's structure above its own minimum. Its phonon energy is from the cell's curvature along Q about that minimum, and its Huang–Rhys factor counts the phonons in its relaxation. A barrier on the curves is the least classical energy at which the two states meet, with the carrier at its band's edge. Tunnelling or a crossing off the line can make a real activation energy far lower, and a repulsive centre's field adds to it. Marcus's is (released − λ)²/4λ, for the mean relaxation energy λ, where the two are within twofold. A capture is inverted if it releases more than the final charge's relaxation energy. Light's energies are vertical ones, between the level and that band's edge. They're given where they lie in the gap and both charges keep the carrier on the defect, and don't show that it glows. A width is at half height, for a Gaussian. It takes one vibration along the line for all those in the cell, and so is narrower than they would give wherever soft and stiff ones both take part. A cross-section is for direct capture by many phonons alone, into one final structure, and is the coefficient over √(3kT/m), with the density-of-states mass. It leaves out capture through excited or hydrogen-like states, other vibrations, Auger capture and light, so a real one can be far larger. The carrier is taken to be in its band, though many oxides trap holes by themselves. A host's atom between the sites, with an empty site beside it, has sometimes just swung aside by about 1 Å, with its bonds whole. A small v is a vacancy.", "notes_with_values_in_HSE06_unless_they_name_another_method": ["Some of these results are doubtful; see the notes after them."], "band_gap_eV": {"HSE06": 5.77, "DD-r²SCAN": 6.95, "HISS": 6.62, "r²SCAN": 4.99}, "level_above_valence_band_eV": {"HSE06": 0.22, "DD-r²SCAN": 0.74, "HISS": 0.59, "r²SCAN": -0.24}, "distance_between_the_minima_u½Å": {"HSE06": 1.16, "DD-r²SCAN": 1.18, "HISS": 1.2, "r²SCAN": 1.06}, "longest_move_of_an_atom_Å": {"HSE06": 0.11, "DD-r²SCAN": 0.12, "HISS": 0.12, "r²SCAN": 0.09}, "part_of_each_relaxation_energy_from_ions_beyond_the_cell_eV": 0.21, "states": [{"charge": 2, "net_spin_μB": 1, "structure_in_HSE06": "One Si lies 0.63 Å from a 3-fold site of N, with 1 N at 1.88 Å and 3 Si at 2.21 to 2.33 Å.", "relaxation_is_a_rough_one_from_an_extended_curve_in": "r²SCAN", "relaxation_energy_eV": {"HSE06": 0.72, "DD-r²SCAN": 0.79, "HISS": 0.84, "r²SCAN": 0.59}, "phonon_energy_meV": {"HSE06": 56, "DD-r²SCAN": 58, "HISS": 60, "r²SCAN": 54}, "Huang_Rhys_factor": {"HSE06": 11.0, "DD-r²SCAN": 12.0, "HISS": 12.0, "r²SCAN": 8.6}}, {"charge": 1, "net_spin_μB": 0, "structure_in_HSE06": "One Si lies 0.57 Å from a 3-fold site of N, with 1 N at 1.93 Å and 3 Si at 2.18 Å.", "relaxation_energy_eV": {"HSE06": 0.87, "DD-r²SCAN": 0.96, "HISS": 1.01, "r²SCAN": 0.76}, "phonon_energy_meV": {"HSE06": 67, "DD-r²SCAN": 69, "HISS": 71, "r²SCAN": 65}, "Huang_Rhys_factor": {"HSE06": 12.0, "DD-r²SCAN": 12.0, "HISS": 13.0, "r²SCAN": 10.0}}], "electron_capture": {"reaction": "Si_N(+2) + e⁻ → Si_N(+1)", "centre": "attractive", "energy_released_eV": {"HSE06": 5.55, "DD-r²SCAN": 6.21, "HISS": 6.04, "r²SCAN": 5.23}, "barrier_on_the_curves_eV": {"HSE06": "over 2.5", "DD-r²SCAN": "over 2.5", "HISS": "over 2.5", "r²SCAN": "over 2.5"}, "Marcus's_barrier_eV": {"HSE06": "over 2.5", "DD-r²SCAN": "over 2.5", "HISS": "over 2.5", "r²SCAN": "over 2.5"}, "emitted_light_eV": {"HSE06": 4.67, "DD-r²SCAN": 5.25, "HISS": 5.02, "r²SCAN": 4.47}, "its_width_at_0_K_eV": {"HSE06": 0.64, "DD-r²SCAN": 0.67, "HISS": 0.69, "r²SCAN": 0.61}, "doubts_on_the_cross_section": "In HSE06 the capture releases over three times its relaxation energy, where one vibration gives far too little, and other routes usually take over. The coupling is that of one of several orbitals of nearly the same energy, so the carrier's own may differ. An attractive centre often captures much faster through its hydrogen-like states.", "direct_multiphonon_cross_section_at_300_K_cm²": {"HSE06": "under 1e-24", "DD-r²SCAN": "under 1e-24", "HISS": "under 1e-24", "r²SCAN": "under 1e-24"}, "in_HSE06": {"coupling_eV_per_u½Å": 0.0061, "coupling_taken_at": "Si_N(+1)", "Sommerfeld_factor_at_300_K": 29.0}}, "hole_capture": {"reaction": "Si_N(+1) + h⁺ → Si_N(+2)", "centre": "repulsive", "energy_released_eV": {"HSE06": 0.22, "DD-r²SCAN": 0.74, "HISS": 0.59, "r²SCAN": -0.24}, "barrier_on_the_curves_eV": {"DD-r²SCAN": 0.0, "HISS": 0.02}, "Marcus's_barrier_eV": {"HSE06": 0.1, "DD-r²SCAN": 0.0, "HISS": 0.03, "r²SCAN": 0.31}, "absorbed_light_that_frees_the_carrier_eV": {"HSE06": 1.1, "DD-r²SCAN": 1.7, "HISS": 1.6, "r²SCAN": 0.51}, "direct_multiphonon_cross_section_at_300_K_cm²": {"HSE06": 7e-23, "DD-r²SCAN": 1.5e-21, "HISS": 8.1e-22, "r²SCAN": "under 1e-24"}, "its_range_among_the_hybrids_in_decades": 1.3, "in_HSE06": {"coupling_eV_per_u½Å": 0.0016, "coupling_taken_at": "Si_N(+2)", "Sommerfeld_factor_at_300_K": 0.00019, "coefficient_at_300_K_cm³_per_s": 8.1e-16, "cross_section_cm²": {"150 K": 3.9e-24, "450 K": 3.2e-22}, "its_activation_energy_near_300_K_eV": 0.1}}, "agreement_between_methods": {"the_level_lies": {"in the gap's lower half": "HSE06, DD-r²SCAN and HISS", "outside the gap": "r²SCAN"}, "the_lower_barrier_on_the_curves_is": {"the hole's": "HSE06, DD-r²SCAN, HISS and r²SCAN"}, "the_electron's_capture_is": {"inverted": "HSE06, DD-r²SCAN, HISS and r²SCAN"}, "the_hole's_capture_is": {"not inverted": "HSE06, DD-r²SCAN, HISS and r²SCAN"}, "range_of_λ_among_the_hybrids_as_percent_of_its_mean": 15}, "atoms_in_HSE06": {"orbital_that_takes_the_carrier": "By Löwdin's projections at x = 0.5 and one k-point, which can make like atoms differ, it has 34% on Si1 (mostly p), 10% on N4 (mostly p), 10% on Si4 (mostly p), 10% on N2 (mostly p) and 7% on N3 (mostly p), and 2% on the half of the atoms that is furthest from the defect.", "bonds_and_near_distances_that_change_most_Å_from_+2_to_+1": ["Si4–Si1 2.327 → 2.180", "N1–Si1 1.879 → 1.932", "Si5–N2 1.755 → 1.715", "Si4–N5 1.679 → 1.713", "Si3–Si1 2.215 → 2.180", "N4–Si6 1.746 → 1.715"], "columns": "atom | place at x = 0, in Å from the defect's middle | move to x = 1, in Å | moments at x = 0 and 1, in μB", "nearest_atoms": ["Si1 | 0.00 0.00 0.00 | 0.02 0.02 -0.06 | 0.29 0.00", "N1 | 0.00 0.03 1.88 | 0.01 -0.01 -0.01 | 0.01 0.00", "Si2 | -0.15 -2.11 -0.61 | -0.03 0.04 0.01 | 0.04 0.00", "Si3 | -1.69 1.29 -0.61 | -0.01 -0.05 0.00 | 0.04 0.00", "Si4 | 2.03 0.94 -0.64 | -0.10 -0.04 0.03 | 0.16 0.00", "N2 | 2.61 0.34 0.85 | 0.08 0.05 0.02 | 0.10 0.00", "N3 | -2.90 0.09 -0.64 | -0.07 0.01 -0.01 | 0.06 0.00", "N4 | 1.52 2.54 -0.64 | 0.05 0.03 0.00 | 0.09 0.00", "N5 | 2.54 0.30 -2.10 | 0.02 0.02 0.01 | 0.04 0.00", "Si5 | 4.14 -0.51 0.84 | 0.01 0.02 0.01 | 0.01 0.00", "Si6 | 1.40 3.45 -2.13 | 0.02 0.00 0.02 | 0.01 0.00"]}, "curves_in_HSE06": {"columns": "x | Q in u½Å | the cell's energy in eV above its own minimum, of Si_N(+2) | of Si_N(+1). Brackets mark a point that the curve leaves out, as one charge's electrons are changing their state there or before it, and a dash one that wasn't obtained.", "points": ["-2.33 | -2.71 | 2.588 | 6.205", "-1.69 | -1.96 | 1.392 | 4.281", "-1.10 | -1.27 | 0.594 | 2.717", "-0.52 | -0.61 | 0.137 | 1.496", "0.00 | 0.00 | 0.000 | 0.669", "0.25 | 0.29 | 0.032 | 0.382", "0.50 | 0.58 | 0.128 | 0.173", "0.75 | 0.87 | 0.288 | 0.044", "1.00 | 1.16 | 0.512 | 0.000", "1.45 | 1.68 | (0.876) | 0.147", "1.90 | 2.20 | – | 0.610", "2.35 | 2.73 | – | 1.410", "2.82 | 3.27 | – | 2.610"]}, "host_crystal": {"primitive_cell_Å": ["0.0000 0.0000 -2.9061", "3.8027 -6.5865 0.0000", "-7.6055 0.0000 0.0000"], "supercell_matrix": [[0, 2, 1], [0, 1, -1], [-4, -1, 0]], "nearest_image_Å": 13.2, "means_over_directions_in_r²SCAN": {"optical_permittivity": 4.02, "static_permittivity": 7.75, "mean_longitudinal_optical_phonon_meV": 130}, "masses_of_one_band_and_valley_in_HSE06": {"electron": {"density_of_states": 0.71, "harmonic_mean": 0.47}, "hole": {"density_of_states": 1.0, "harmonic_mean": 0.96}}}, "notes_on_the_results": {"notes_with_values_in_HSE06_unless_they_name_another_method": ["In r²SCAN the level lies outside the gap, so one of the two charges would give up its carrier to a band."]}, "run_times": ["HSE06 relaxation and search for lower electronic states in our DFT code, 2 runs (168 atoms): 133 to 174 s each on 32 vCPUs (AMD EPYC).", "HSE06 relaxation and search for lower electronic states in our DFT code (168 atoms): 17 s on one H100.", "HSE06 in our DFT code: both charges' relaxations, the points of both curves, and the searches for lower electronic states (168 atoms): 135 s on one H100.", "HSE06 relaxation of the perfect supercell, and band edges in the primitive cell, in our DFT code (168 atoms): 27 s on one H200.", "HSE06 electron–phonon couplings with the band edges in our DFT code (168 atoms): 117 s on one H100.", "DD-r²SCAN in our DFT code: both charges' relaxations, the points of both curves, and the searches for lower electronic states (168 atoms): 183 s on one H100.", "DD-r²SCAN relaxation of the perfect supercell, and band edges in the primitive cell, in our DFT code (168 atoms): 17 s on one H200.", "HISS in our DFT code: both charges' relaxations, the points of both curves, and the searches for lower electronic states (168 atoms): 165 s on one H100.", "HISS relaxation of the perfect supercell, and band edges in the primitive cell, in our DFT code (168 atoms): 37 s on one H200.", "r²SCAN in our DFT code: both charges' relaxations, the points of both curves, and the searches for lower electronic states (168 atoms): 484 s on 32 vCPUs (AMD EPYC 9755).", "r²SCAN relaxation of the perfect supercell, and band edges in the primitive cell, in our DFT code (168 atoms): 12 s on 32 vCPUs (AMD EPYC)."]}